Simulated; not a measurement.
{"material": "amorphous Si₇₈P₂₂ oxide", "nominal_atomic_percent": {"O": 67.85, "P": 7.07, "Si": 25.08}, "how_its_cells_were_made": "The learned potential PET-MAD-S 1.6 cooled 6 melts of about 100 atoms (starting temperature 4400 to 4500 K) at 96 to 99 K/ps, with its pressure corrected to DFT's, to 45% of their starting temperature, and then to 300 K in a few ps. VASP, in r²SCAN+rVV10 without spin, then relaxed each glass's atoms and volume at 0 K. Springs kept the hot anions from pairing. So fast a quench leaves more disorder than a real glass has, and the composition may really crystallise or unmix.", "cell": "Number 3 of 6. One cell's values scatter about the glass's.", "atoms_in_the_cell": {"O": 70, "P": 8, "Si": 25}, "structure": {"method": "A learned potential's quench, last relaxed in r²SCAN+rVV10 by our DFT code.", "cubic_cell_side_angstrom": 11.331, "positions_angstrom": {"O": [[5.84, 10.3, 8.47], [7.67, 5.96, 2.9], [3.37, 9.4, 8.6], [4.2, 10.9, 6.63], [1.43, 4.72, 9.56], [5.08, 5.21, 10.22], [9.53, 1.21, 3.4], [1.82, 3.06, 4.99], [0.77, 3.6, 7.32], [6.9, 2.78, 6.56], [8.81, 10.33, 0.88], [6.68, 3.25, 11.23], [11.02, 2.87, 9.35], [8.54, 3.4, 8.51], [6.73, 11.08, 10.78], [5.65, 4.89, 4.4], [9.09, 7.28, 9.71], [2.03, 1.52, 2.6], [1.65, 7.63, 6.26], [3.8, 3.34, 3.54], [1.89, 10.26, 1.39], [3.59, 6.49, 1.75], [10.82, 0.59, 0.93], [8.69, 3.39, 1.87], [4.12, 2.8, 10.62], [2.56, 5.29, 6.52], [9.16, 10.31, 4.61], [9.27, 6.6, 0.77], [9.67, 4.92, 10.34], [9.35, 7.95, 5.2], [10.99, 9.46, 0.29], [7.34, 5.79, 10.73], [4.17, 7.24, 6.44], [7.78, 0.85, 5.09], [1.22, 7.69, 1.48], [7.06, 6.96, 5.3], [9.02, 2.37, 10.88], [2.35, 9.89, 5.02], [5.85, 7.1, 0.82], [6.52, 7.69, 9.44], [8.24, 9.75, 9.13], [6.01, 2.47, 4.08], [6.44, 10.26, 1.99], [1.88, 8.6, 10.49], [5.45, 7.25, 3.26], [3.37, 1.0, 4.74], [10.9, 3.46, 3.24], [7.44, 1.24, 1.43], [7.5, 1.0, 8.53], [4.78, 10.25, 4.07], [2.55, 6.95, 8.42], [0.36, 5.15, 5.12], [2.38, 1.04, 11.29], [8.97, 5.75, 6.45], [10.59, 10.09, 2.66], [5.9, 3.14, 8.8], [8.06, 7.96, 7.29], [2.43, 7.54, 3.8], [4.26, 7.55, 10.35], [4.08, 0.15, 1.8], [4.3, 8.86, 1.83], [1.42, 5.32, 2.7], [5.68, 4.05, 2.04], [3.91, 0.59, 9.12], [10.24, 0.95, 5.84], [9.02, 8.23, 2.79], [2.04, 2.31, 8.98], [10.27, 5.99, 3.09], [8.48, 3.32, 4.45], [0.14, 8.65, 4.36]], "P": [[8.8, 6.14, 10.71], [9.3, 0.49, 4.82], [8.47, 7.06, 6.06], [10.33, 10.57, 1.23], [5.3, 3.69, 3.4], [1.04, 3.5, 8.87], [4.81, 7.41, 1.88], [2.85, 6.81, 6.88]], "Si": [[7.9, 2.6, 0.7], [1.62, 8.47, 4.86], [5.45, 3.64, 10.27], [2.09, 6.76, 2.43], [3.05, 8.1, 9.49], [7.11, 10.91, 9.21], [4.91, 10.28, 2.47], [1.21, 9.03, 0.56], [5.7, 6.69, 10.47], [7.22, 2.55, 8.12], [0.07, 4.96, 3.54], [3.67, 10.81, 5.13], [7.94, 8.18, 8.87], [7.37, 11.06, 0.93], [7.31, 2.41, 5.08], [9.54, 3.37, 9.75], [1.39, 4.27, 5.99], [2.5, 0.45, 1.44], [4.3, 10.64, 8.21], [6.52, 6.22, 3.99], [9.94, 9.03, 3.92], [9.43, 2.84, 3.2], [9.02, 6.69, 2.4], [2.69, 2.19, 3.94], [3.14, 1.68, 10.02]]}}, "density": {"method": "The volume that VASP's r²SCAN+rVV10 gave after the learned potential's quench.", "known_error": "It was 4% from the measured density (root mean square) in 45 oxide glasses and dense films.", "g_per_cm3": 2.36}, "thermal_conductivity": {"method": "Calculated by the harmonic theory of Allen and Feldman, in r²SCAN+rVV10 without spin, by our plane-wave PAW DFT code. That relaxed the cell's atoms again at its volume, to 0.003 eV/Å, and found its force constants by perturbation theory, at 500 eV and Γ. They were interpolated to 4×4×4 wavevectors, with the long-ranged forces of the Born charges. A mode's diffusivity sums its couplings to the others by the heat flux, and we gave that sum's delta function a Gaussian's standard deviation of 1.5 meV, which is four spacings of the lower half of the modes. The modes have Bose–Einstein statistics, and the structure is frozen at every temperature. Anharmonicity, the long free paths of sound waves, any electrons' heat and a film's interfaces are left out.", "known_error": "It usually reads low, and it failed its check on films. For about 55 bulk oxide glasses at room temperature, it gave a median 0.8 of the measured value, and 0.65 to 1.1 for eight in ten. About a quarter of those were measured as diffusivities, which we multiplied by our own heat capacities. For 19 oxide and nitride films the median was 0.8 too, but that range was 0.5 to 1.6, and it predicted the changes between one laboratory's films no better than assuming none. In–Zn and In–Ga–Zn oxides read 0.45 to 0.75, and no oxide of Hf or Zr could be checked. Other temperatures are nearly unchecked, and the cold values can be much lower still, as Si₃N₄'s was at 100 K.", "cautions": ["Some of these results are doubtful; see the notes after them."], "at_300_k_w_per_m_k": 1.0, "along_x_y_and_z_at_300_k_w_per_m_k": [0.844, 0.983, 1.18], "by_temperature_w_per_m_k": {"100 K": 0.496, "150 K": 0.691, "200 K": 0.828, "250 K": 0.927, "300 K": 1.0, "400 K": 1.1, "500 K": 1.16, "600 K": 1.21}, "notes_on_the_results": {"cautions": ["In this cell, some interpolated modes away from Γ are imaginary, and are left out."]}}, "dielectric_response": {"method": "Perturbation theory in r²SCAN+rVV10 by our DFT code, on a shifted 2×2×2 mesh, with the ions' part from the harmonic modes at Γ. One soft mode can dominate that part in a cell.", "known_error": "These weren't themselves checked against measurements. In 356 oxide cells both constants were a median 2% above those of a method in VASP, whose static constant erred by about 25% against measured oxides. That one was 1.6 to 1.8 times too high for five of nine films with much La or Zr, and only 0.4 to 0.6 of the four highest measured constants, those of Nb₂O₅, SrTa₂O₆, LaLuO₃ and a bismuth borate.", "electronic_dielectric_constant": 2.23, "static_dielectric_constant": 4.56, "mean_born_charges_e": {"O": -1.59, "P": 3.44, "Si": 3.36}}, "run_times": ["r²SCAN+rVV10 relaxation, perturbation theory with a field and Allen–Feldman sums in our DFT code (103 atoms): 467 s on 16 vCPUs (AMD EPYC)."]}